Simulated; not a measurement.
{"formula": "CoAl2Cr3S8", "space_group": "R3m", "property": "orbital make-up of the electronic states", "method": {"name": "r²SCAN, with Löwdin's projections of the states", "program": "our DFT code", "known_error": "In our tests on 61 crystals, our DFT code and VASP agreed within 0.05 eV on a centre and 1 point on a share nine times in ten, but another choice of orbitals often changes a share by 10 to 60% of itself, and typically moves a centre by 0.1 eV, or by 0.3 for an early metal's d and 0.7 for a metal's p."}, "notes": ["Our DFT code projects the states on free atoms' orbitals, made orthogonal by Löwdin's method, and our own script averages over energy, so counts and shares are approximate.", "A shell's centre is the mean energy of the middle 80% of its filled states, over all its element's atoms, and its marks are the means around their 10% and 90% points. Its count includes its share of the bonds, so a formally empty shell has one too.", "Energies are from the valence-band top, and states are counted down to −12 eV, or −17 for Al 3p, Cr 3d and S 3p. A shell may have gaps between its marks, so its centre is a mean and needn't be a level. Weight in a distant band can pull a mark far out, and the centre too.", "The shares of the highest filled and the lowest empty state are means over any states that are degenerate with them. Those within 0.3 eV can differ, since a flatter band nearby can outweigh that state.", "The rest of the states lies in shells that aren't named, such as most elements' outer s, or in no orbital, as between the atoms. Most metals' empty p shells aren't projected on, so their neighbours' counts and shares take in part of that weight.", "The remaining notes are on the crystal's structure and ground state.", "r²SCAN's large moments can open a gap in a chalcogenide or pnictide of Fe, Co or Ni that is really a metal, as FeSe is, though a real gap may also be over twice as wide.", "r²SCAN can choose the wrong magnetic order, or give one to a crystal that really has none."], "values": {"filled_shells": {"Co 3d": {"electrons_per_atom": 7.7, "centre_eV": -1.75, "lower_mark_eV": -4.4, "upper_mark_eV": -0.3}, "Al 3p": {"electrons_per_atom": 1.6, "centre_eV": null, "lower_mark_eV": null, "upper_mark_eV": -3.1}, "Cr 3d": {"electrons_per_atom": 4.7, "centre_eV": -2.95, "lower_mark_eV": -6.2, "upper_mark_eV": -1.5}, "S 3p": {"electrons_per_atom": 4.7, "centre_eV": -4.14, "lower_mark_eV": -6.4, "upper_mark_eV": -2.0}}, "shares_within_0.3_eV_of_the_valence_band_top_percent": {"Co 3d": 61, "Cr 3d": 14, "S 3p": 14, "Al 3p": 1, "the rest": 9}, "shares_within_0.3_eV_of_the_conduction_band_bottom_percent": {"Cr 3d": 52, "S 3p": 22, "Co 3d": 8, "Al 3p": 4, "the rest": 14}, "shares_of_the_highest_filled_state_percent": {"Co 3d": 64, "Cr 3d": 14, "S 3p": 14, "Al 3p": 1, "the rest": 7}, "shares_of_the_lowest_empty_state_percent": {"Cr 3d": 56, "S 3p": 17, "Co 3d": 10, "Al 3p": 2, "the rest": 15}}, "structure": {"cell": {"a": 7.009, "c": 17.327}, "sites": [["Co", "3a", 0, 0, 0], ["Al", "3a", 0, 0, 0.2532], ["Al", "3a", 0, 0, 0.6356], ["Cr", "9b", 0.1706, 0.8294, 0.4605], ["S", "3a", 0, 0, 0.3851], ["S", "3a", 0, 0, 0.8689], ["S", "9b", 0.1586, 0.8414, 0.7156], ["S", "9b", 0.1777, 0.8223, 0.2107]], "relaxed_in": "r²SCAN", "starting_structure": "a calculated one, made by putting other elements into a structure from the Materials Project or the Crystallography Open Database and relaxing it with the learned potential PET-OMat"}, "ground_state": {"method": "r²SCAN", "program": "our DFT code", "energy_above_hull_meV_per_atom": 0, "magnetic_order": "antiferromagnetic"}, "notes_on_the_results": {"notes": ["Part of Al 3p lies far down, among the s bands, which pull its lower mark down to −14.4 eV, and can pull its centre too, which comes out at −8.31 eV, so neither is given as a value."]}, "run_times": {"this_property": ["Our DFT code, r²SCAN single point with density of states (28 atoms, 5×5×5 k-mesh, 10×10×10 k-mesh for the density of states, spin-polarised): 2.1 min on 16 vCPUs (AMD EPYC)."]}}